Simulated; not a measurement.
{"formula": "Li6RuN4", "space_group": "P4_2/nmc", "property": "relaxed structure and formation energy", "method": {"name": "r²SCAN", "program": "dft", "known_error": "On compounds other than oxides and halides in our tests, it missed measured formation enthalpies by 0.06 eV per atom and volumes by 1.6% on average. Its competing phases and elements may have used any of our builds. Put on one zero, their energies agreed within 0.13 meV per atom in nine of ten, but about one magnetic run in fifty ended in another state."}, "notes": ["A learned potential took the relaxation's first steps, and DFT finished it. No distortion of lower symmetry was looked for, except any that an order of spins or orbitals brings, so the crystal may be unstable against one.", "The hull is built from a list of measured and predicted phases of these elements, in the same method. Most of those were relaxed by a learned potential and then loosely by DFT, which in a few left the potential's cell as it was.", "In our tests the cohesive energies of 22 transition metals missed by 0.4 eV per atom on average, and a compound carries its elements' errors in proportion.", "A label such as Li1 counts that element's sites, in the structure's order.", "The formation energy is relative to bcc Li, hcp Ru and N₂ molecules.", "Our list of phases has no other structure of this formula, so none was compared.", "The relaxed crystal is itself among the listed phases, one from the Materials Project.", "The calculation leaves out spin–orbit coupling, which is strong on Ru, and can change or remove the moments, and with them the order and any gap.", "r²SCAN can choose the wrong magnetic order, or give one to a crystal that really has none."], "caution": "Some of these results are doubtful; see the notes after them.", "values": {"formation_energy_eV_per_atom": -0.491, "energy_above_hull_meV_per_atom": 0, "cohesive_energy_eV_per_atom": 3.67, "band_gap_eV": 0.49, "gap_is_direct": true, "least_direct_gap_eV": 0.49, "density_g_per_cm3": 3.11, "volume_Å3_per_atom": 9.65, "magnetic_order": "antiferromagnetic", "kind_of_order_is_decided_in_this_method": true, "net_moment_μB_per_formula_unit": 0.0, "dimensions_of_bonding": 3, "is_polar": false, "nearest_neighbours_Å": {"Ru–N": 1.87, "Li–N": 1.99}, "neighbours": {"Li1": "4 N (2 at 1.99 and 2 at 2.18 Å) [LiN₄ tetrahedron, angles 101 to 116°]", "Li2": "4 N (2 at 2.07 and 2 at 2.12 Å) [LiN₄, with angles of 88, 106, 109 and 130°]", "Ru": "4 N at 1.87 Å [RuN₄ tetrahedron, angles 105 to 119°]", "N": "1 Ru at 1.87 Å and 6 Li at 1.99 to 2.18 Å"}, "shortest_distances_of_other_pairs_Å": {"Li–Li": 2.4, "Li–Ru": 2.66}, "lowest_mixture_of_other_formulas": [{"formula": "Li3N", "space_group": "P6/mmm", "share_of_atoms": 0.364, "formation_energy_eV_per_atom": -0.446, "structure_is_from": "the Materials Project"}, {"formula": "LiN", "space_group": "Immm", "share_of_atoms": 0.364, "formation_energy_eV_per_atom": -0.388, "structure_is_from": "OQMD"}, {"formula": "LiRuN", "space_group": "Pmn2_1", "share_of_atoms": 0.273, "formation_energy_eV_per_atom": -0.337, "structure_is_by_analogy": true}], "energy_above_that_mixture_meV_per_atom": -96}, "structure": {"origin_choice": 2, "cell": {"a": 6.605, "c": 4.866}, "sites": [["Li", "4d", 0.25, 0.25, 0.1595], ["Li", "8f", 0.5351, 0.4649, 0.25], ["Ru", "2a", 0.75, 0.25, 0.75], ["N", "8g", 0.25, 0.5056, 0.4438]], "relaxed_in": "r²SCAN", "before_relaxation": {"source": "a calculated one from the Materials Project", "space_group": "P4_2/nmc", "origin_choice": 2, "cell": {"a": 6.674, "c": 4.93}, "sites": [["Li", "4d", 0.25, 0.25, 0.1528], ["Li", "8f", 0.5361, 0.4639, 0.25], ["Ru", "2a", 0.75, 0.25, 0.75], ["N", "8g", 0.25, 0.5045, 0.4412]]}}, "notes_on_the_results": {"notes": ["Through its 4 N, Li1 shares edges with 6 Li, and corners with 8 Li (Li–N–Li 97 to 122°) and 4 Ru. Through its 4 N, Li2 shares edges with 4 Li and 1 Ru, and corners with 12 Li (Li–N–Li 87 to 160°) and 2 Ru. Through its 4 N, Ru shares edges with 4 Li, and corners with 16 Li.", "The band gap is direct, at Z.", "Without a U, the gap in r²SCAN of a compound with moments on an open d shell can be several times too narrow."]}, "run_times": {"relaxation_and_ground_state": ["The learned potential PET-MAD, first guess at the structure, which DFT may not use (22 atoms): 18 s on 4 vCPUs (AMD EPYC).", "r²SCAN single point, 2 runs (22 atoms): 18 s (48 k-points, spin-polarised) and 18 s (200 k-points, light settings) on 4 vCPUs (Intel Xeon).", "r²SCAN single point, 12 runs (spin-polarised): from 7 s (22 atoms, 200 k-points, light settings) to 46 s (44 atoms, 128 k-points, light settings) on 16 vCPUs (Intel Xeon), summing to 3.3 min.", "r²SCAN relaxation (22 atoms, 180 k-points, spin-polarised, 6 steps): 14 s on 16 vCPUs (Intel Xeon).", "r²SCAN single point with band energies, 3 runs (22 atoms, 180 k-points, spin-polarised): from 18 s (bands at 18 k-points) to 31 s (bands at 17 k-points) on 16 vCPUs, summing to 68 s.", "Together these used 78 vCPU-minutes."]}}